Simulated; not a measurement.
{"formula": "Sc3Pt4Zn", "space_group": "P4/mmm", "property": "relaxed structure and formation energy", "method": {"name": "r²SCAN", "program": "our DFT code", "known_error": "On alloys and other crystals with few anions or none in our tests, it missed measured formation enthalpies by 0.05 eV per atom and volumes by 1.5% on average. Its competing phases and elements may have used any of our builds. Put on one zero, their energies agreed within 0.13 meV per atom in nine of ten, but about one magnetic run in fifty ended in another state."}, "notes": ["A learned potential took the relaxation's first steps, and DFT finished it. No distortion of lower symmetry was looked for, except any that an order of spins or orbitals brings, so the crystal may be unstable against one.", "The values with spin–orbit coupling rest on a further run, with no atom moved. All the others leave it out. In our tests on six compounds, our DFT code and VASP differed by 0.01 eV per atom on average in the coupling's effect on the formation energy.", "The hull is built from a list of measured and predicted phases of these elements, in the same method. Most of those were relaxed by a learned potential and then loosely by DFT, which in a few left the potential's cell as it was.", "In our tests the cohesive energies of 22 transition metals missed by 0.4 eV per atom on average, and a compound carries its elements' errors in proportion.", "The states at the Fermi level are averaged over about 0.1 eV.", "A label such as Sc1 counts that element's sites, in the structure's order.", "The formation energy is relative to hcp Sc (ferromagnetic in r²SCAN, unlike the real metal; the moments lower that metal by about 40 meV per Sc atom), fcc Pt and hcp Zn."], "values": {"formation_energy_eV_per_atom": -1.158, "energy_above_hull_meV_per_atom": 27, "cohesive_energy_eV_per_atom": 5.69, "band_gap_eV": 0.0, "states_at_fermi_level_per_eV_per_atom": 0.4, "unenhanced_sommerfeld_coefficient_mJ_per_K2_per_mol_of_atoms": 0.94, "density_g_per_cm3": 12.14, "volume_Å3_per_atom": 16.77, "magnetic_order": "none", "formation_energy_with_spin_orbit_eV_per_atom": -1.131, "band_gap_with_spin_orbit_eV": 0.0, "states_at_fermi_level_with_spin_orbit_per_eV_per_atom": 0.38, "dimensions_of_bonding": 3, "is_polar": false, "nearest_neighbours_Å": {"Pt–Pt": 2.74, "Pt–Zn": 2.75, "Sc–Pt": 2.78}, "neighbours": {"Sc1": "8 Pt at 2.83 Å and 6 Sc (2 at 3.11 and 4 at 3.37 Å)", "Sc2": "8 Pt (4 at 2.78 and 4 at 2.86 Å), 1 Zn at 2.81 Å and 5 Sc (1 at 3.11 and 4 at 3.37 Å)", "Pt1": "8 Sc (4 at 2.83 and 4 at 2.86 Å) and 2 Pt at 3.03 and 3.04 Å", "Pt2": "2 Pt at 2.74 and 3.03 Å, 4 Zn at 2.75 Å and 4 Sc at 2.78 Å", "Zn": "8 Pt at 2.75 Å and 2 Sc at 2.81 Å"}, "shortest_distances_of_other_pairs_Å": {"Zn–Zn": 3.37}, "lowest_mixture_of_other_formulas": [{"formula": "ScPt", "space_group": "Cmcm", "share_of_atoms": 0.5, "formation_energy_eV_per_atom": -1.32, "structure_is_from": "OQMD"}, {"formula": "ScPt2Zn", "space_group": "I4/mmm", "share_of_atoms": 0.5, "formation_energy_eV_per_atom": -1.048, "structure_is_from": "OQMD"}], "energy_above_that_mixture_meV_per_atom": 27}, "structure": {"cell": {"a": 3.367, "c": 11.837}, "sites": [["Sc", "1a", 0, 0, 0], ["Sc", "2g", 0, 0, 0.2624], ["Pt", "2h", 0.5, 0.5, 0.1286], ["Pt", "2h", 0.5, 0.5, 0.3842], ["Zn", "1b", 0, 0, 0.5]], "relaxed_in": "r²SCAN", "before_relaxation": {"source": "a calculated one from the Alexandria database", "space_group": "P4/mmm", "cell": {"a": 3.272, "c": 12.808}, "sites": [["Sc", "1a", 0, 0, 0], ["Sc", "2g", 0, 0, 0.2646], ["Pt", "2h", 0.5, 0.5, 0.1316], ["Pt", "2h", 0.5, 0.5, 0.3868], ["Zn", "1b", 0, 0, 0.5]]}}, "notes_on_the_results": {"notes": ["The ScPt in the mixture lies 15 meV per atom below a measured form, which is in space group Pm-3m (COD 1523662).", "Another structure of this formula, one from Alexandria in space group P4/mmm too, with much the same sites, lies 7 meV per atom above the crystal.", "No lower state came from starting with parallel spins."]}, "run_times": {"relaxation_and_ground_state": ["The learned potential PET-MAD, first guess at the structure, which DFT may not use (8 atoms): 8 s on 4 vCPUs (AMD EPYC).", "Our DFT code, r²SCAN single point, 5 runs (8 atoms): from 7 s (256 k-points, light settings) to 15 s (726 k-points) on 4 vCPUs (AMD EPYC), summing to 54 s.", "Our DFT code, r²SCAN relaxation (8 atoms, 256 k-points, 13 steps): 48 s on 4 vCPUs (AMD EPYC).", "Our DFT code, r²SCAN relaxation (8 atoms, 726 k-points, 4 steps): 10 s on 16 vCPUs (AMD EPYC).", "Our DFT code, r²SCAN single point with band energies (8 atoms, 324 k-points, bands at 175 k-points): 20 s on 4 vCPUs (AMD EPYC).", "Our DFT code, r²SCAN single point with density of states (8 atoms, 144 k-points, 1,152-point k-mesh for the density of states): 16 s on 4 vCPUs (AMD EPYC).", "Our DFT code, r²SCAN+SOC single point with density of states (8 atoms, 144 k-points, 1,152-point k-mesh for the density of states): 17 s on 16 vCPUs (AMD EPYC).", "Together these used 17 vCPU-minutes."]}}